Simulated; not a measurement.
{"formula": "AgZn6In", "space_group": "Pmm2", "property": "relaxed structure and formation energy", "method": {"name": "r²SCAN", "program": "dft", "known_error": "On alloys and other crystals with few anions or none in our tests, it missed measured formation enthalpies by 0.05 eV per atom and volumes by 1.5% on average. Its competing phases and elements may have used any of our builds. Put on one zero, their energies agreed within 0.13 meV per atom in nine of ten, but about one magnetic run in fifty ended in another state."}, "notes": ["DFT took every step of the relaxation. No distortion of lower symmetry was looked for, except any that an order of spins or orbitals brings, so the crystal may be unstable against one.", "The hull is built from a list of measured and predicted phases of these elements, in the same method. Most of those were relaxed by a learned potential and then loosely by DFT, which in a few left the potential's cell as it was.", "In our tests the cohesive energies of 22 transition metals missed by 0.4 eV per atom on average, and a compound carries its elements' errors in proportion.", "The states at the Fermi level are averaged over about 0.1 eV.", "A label such as Zn1 counts that element's sites, in the structure's order.", "The formation energy is relative to fcc Ag, hcp Zn and tetragonal In.", "Our list of phases has no other structure of this formula, so none was compared."], "caution": "Some of these results are doubtful; see the notes after them.", "structure": {"cell": {"a": 4.82, "b": 5.548, "c": 4.762}, "sites": [["Ag", "1a", 0, 0, 0], ["Zn", "1b", 0, 0.5, 0.0308], ["Zn", "1c", 0.5, 0, 0.6751], ["Zn", "2g", 0, 0.2435, 0.502], ["Zn", "2h", 0.5, 0.2337, 0.1785], ["In", "1d", 0.5, 0.5, 0.679]], "relaxed_in": "r²SCAN", "before_relaxation": {"source": "a calculated one from the Alexandria database", "space_group": "Pmm2", "cell": {"a": 4.903, "b": 5.73, "c": 4.782}, "sites": [["Ag", "1a", 0, 0, 0], ["Zn", "1b", 0, 0.5, 0.0338], ["Zn", "1c", 0.5, 0, 0.6792], ["Zn", "2g", 0, 0.2411, 0.5033], ["Zn", "2h", 0.5, 0.2314, 0.1818], ["In", "1d", 0.5, 0.5, 0.6821]]}}, "values": {"formation_energy_eV_per_atom": 0.057, "energy_above_hull_meV_per_atom": 83, "cohesive_energy_eV_per_atom": 1.71, "band_gap_eV": 0.0, "states_at_fermi_level_per_eV_per_atom": 0.25, "unenhanced_sommerfeld_coefficient_mJ_per_K2_per_mol_of_atoms": 0.58, "density_g_per_cm3": 8.02, "volume_Å3_per_atom": 15.92, "magnetic_order": "none", "dimensions_of_bonding": 3, "is_polar": true, "nearest_neighbours_Å": {"Zn–Zn": 2.59, "Ag–Zn": 2.73, "Zn–In": 2.77}, "neighbours": {"Ag": "12 Zn at 2.73 to 2.87 Å [anticuboctahedron]", "Zn1": "8 Zn (2 at 2.66, 2 at 2.89 and 4 at 2.91 Å), 2 Ag at 2.78 Å and 2 In at 2.93 Å [anticuboctahedron]", "Zn2": "8 Zn (2 at 2.70, 2 at 2.73 and 4 at 2.88 Å), 2 In at 2.77 Å and 2 Ag at 2.86 Å [anticuboctahedron]", "Zn3": "8 Zn at 2.66 to 2.89 Å, 2 Ag at 2.73 and 2.75 Å and 2 In at 2.92 Å [anticuboctahedron]", "Zn4": "8 Zn at 2.59 to 2.95 Å, 2 In at 2.80 Å and 2 Ag at 2.87 Å [anticuboctahedron]", "In": "12 Zn at 2.77 to 2.93 Å [anticuboctahedron]"}, "shortest_distances_of_other_pairs_Å": {"Ag–In": 3.98}, "lowest_mixture_of_other_formulas": [{"formula": "AgZn5", "space_group": "P-62m", "share_of_atoms": 0.75, "formation_energy_eV_per_atom": -0.032, "structure_is_from": "OQMD"}, {"formula": "ZnIn2", "space_group": "Fm-3m", "share_of_atoms": 0.188, "formation_energy_eV_per_atom": -0.011, "structure_is_from": "Alexandria"}, {"formula": "Zn", "share_of_atoms": 0.062}], "energy_above_that_mixture_meV_per_atom": 83}, "notes_on_the_results": {"notes": ["Started from a learned potential's guess instead, DFT relaxes the crystal into another form, which isn't clearly lower.", "No lower state came from starting with parallel spins."]}, "run_times": {"relaxation_and_ground_state": ["The learned potential PET-MAD, first guess at the structure, which DFT may not use (8 atoms): 16 s on 4 vCPUs (AMD EPYC).", "r²SCAN single point, 10 runs (8 atoms): from 21 s (240 k-points, spin-polarised, light settings) to 58 s (672 k-points) on 4 vCPUs (Intel Xeon), summing to 5.3 min.", "r²SCAN relaxation, 5 runs (8 atoms): from 8 s (300 k-points, 2 steps) to 37 s (720 k-points, 7 steps) on 16 vCPUs, summing to 1.7 min.", "r²SCAN relaxation, 2 runs (8 atoms, 120 k-points): 16 s (2 steps) and 40 s (10 steps) on 4 vCPUs (Intel Xeon).", "r²SCAN single point with band energies (8 atoms, 336 k-points, bands at 305 k-points): 23 s on 16 vCPUs (Intel Xeon).", "Together these used 60 vCPU-minutes."]}}